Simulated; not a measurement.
{"step": "CH3OH* → CH3* + OH*", "face": "ZrSi₂(021)", "about": "Part of a network of reactions for the thermal atomic layer deposition of ZrSi2 on itself. The slab was cut from the crystal at rev-vdW-DF2's lattice (a = 3.698, b = 14.789, c = 3.674 Å), and is 8.9 Å thick, with its lowest 56% of atoms held and Si outermost. In rev-vdW-DF2 it had the lowest surface energy, by only 2.8%, of 36 endings of 9 low-index faces that aren't polar, each in its smallest cell, at chemical potentials midway between those of the film's equilibria with its two neighbouring solids. In rev-vdW-DF2's tests of this slab with Cl, CO and an adatom, a finer k-mesh than the energies' moved an energy of adsorption by up to 0.02 eV (1.3%), a wider cell (where the site was the same) by 0.03 eV (2.3%), and more held layers by 0.10 eV (7.1%), where the percentages are of those energies' mean size. By rev-vdW-DF2's static energies this ending would take up more Si even at the film's Si-poor limit, so a lone fragment here binds to a face that would probably be partly covered.", "method": "Plane-wave PAW DFT in our DFT code. rev-vdW-DF2 made the structures and vibrations, from starts that learned potentials proposed, and r²SCAN+rVV10, optB88-vdW and RPBE are single points on those structures. optB88-vdW is close kin to rev-vdW-DF2, so their agreement shows little, and RPBE has no dispersion, so it binds large fragments too weakly. A star marks what is adsorbed. Each fragment is alone in its cell on a clean face, where a film that grows is crowded and rough. Energies are electronic, with no zero-point energy unless they say so. The slab is Zr18Si36, with its lowest 30 atoms held, in a cell of 0.92 nm² by 25 Å, with a dipole correction. Its k-mesh is 2×2 shifted for structures and 3×3 for energies, which are extrapolated from a Gaussian smearing of 0.2 eV. Each energy had a search for lower electronic states. rev-vdW-DF2's also tested for a magnet, and the other methods have spin only where it found one. Wavenumbers are with the slab held still, so by the reduced mass the stretch of a bond to one of its atoms is too low, by up to about half where that atom is much the lighter. Reactants and products are each at their lowest found, and apart, from runs that aren't among those timed here. Free molecules and solids were relaxed in rev-vdW-DF2 too, in cells and meshes of their own, and each method has one cutoff for them and the slab. Atoms count as bonded within 1.22 times the sum of their covalent radii plus 0.1 Å, and hollows of different stacking aren't told apart.", "search": "The learned potential PET-MAD began 18 scans and 40 guesses with the bonds half made, and refined the lowest, which it also tried at 24 other places. Another learned potential climbed from 32 copies of the lowest tops. DFT tried 2 of the lowest paths, and a lower one may exist. Moves between sites and conformers are taken to be faster than the step. One calculator jumped between all these structures, which is the likely cause of any warning on its trajectory's energy.", "known_errors": ["Against 15 barriers of small molecules on Ru, Rh, Ir and NiAl, derived from measurements (three are those of functionals that match molecular beams, one of them RPBE), the mean absolute error was 0.41 eV (46% of the mean size) in rev-vdW-DF2, 0.50 (55%) in r²SCAN+rVV10, 0.35 (39%) in optB88-vdW and 0.16 (18%) in RPBE. On average rev-vdW-DF2 put the 7 from the gas 0.56 eV (77%) too low, the 5 splittings on the surface 0.29 eV (31%) too low and the 3 recombinations 0.28 eV (22%) too high. In rev-vdW-DF2, 29 differences between them of over 0.2 eV (0.87 on average) were 58% off, and 86% had the right sign. So rev-vdW-DF2 missed our pass mark (0.2 eV and 25%, with differences under 50% off and 85% right in sign). RPBE met it. Trends between faces are barely tested. No measured case had a halogen, a precursor or a large ligand, or was on Mo or a silicide.", "A random 162 steps were searched again on PET-MAD alone, about three times as hard and from another seed. In rev-vdW-DF2 its top was over 0.1 eV lower (about 14% of a typical barrier) in 24, and that much higher in 11. Only 10 of the lower ones were converged saddles that lead to the products, and those were at most 0.5 eV lower.", "As a test of the program alone, VASP made r²SCAN+rVV10 single points on the same structures for 1099 steps of smaller fragments without spin. Its barriers differed from our DFT code's by a mean 0.004 eV (0.6% of their mean size), and by at most 0.03."], "outcome": "The top is a saddle that was converged on DFT's forces, with a negative curvature along its mode. DFT relaxations from its two sides gave the structures before and after it. Those could stop at 0.05 eV/Å, so either may be a shelf and no true minimum.", "top_above_the_reactants_eV": {"rev-vdW-DF2": 1.37, "r²SCAN+rVV10": 1.37, "optB88-vdW": 1.33, "RPBE": 1.39, "range": "0.06 eV, 4% of their mean size (0.04 eV without RPBE)"}, "top_above_the_free_molecule_eV": {"rev-vdW-DF2": 0.62, "r²SCAN+rVV10": 0.57, "optB88-vdW": 0.56, "RPBE": 1.21, "range": "0.65 eV, 88% of their mean size (0.06 eV without RPBE)", "signs": "agree"}, "reaction_energy_eV": {"rev-vdW-DF2": -2.25, "r²SCAN+rVV10": -2.51, "optB88-vdW": -2.22, "RPBE": -2.05, "range": "0.46 eV, 20% of their mean size (0.29 eV without RPBE)", "signs": "agree"}, "rates": {"about": "By transition-state theory, at kT/h over the highest in free energy of the top and the two sides, with no tunnelling, diffusion or count of equivalent paths. Where two fragments meet, a constant is per site, and is to be multiplied by both coverages. The adsorbate's atoms vibrate harmonically on a rigid slab, with imaginary modes and those under 50 cm⁻¹ raised to that, which understates the entropy of what is loosely bound.", "°C": [200, 300, 400], "forward": {"rev-vdW-DF2_zero_point_change_to_the_top_eV": -0.15, "rev-vdW-DF2_prefactor_over_the_top_at_300_°C_per_s": "1.6e+13", "log10_rate_constant_per_s": {"rev-vdW-DF2": [0.1, 2.5, 4.2], "r²SCAN+rVV10": [0.0, 2.4, 4.1], "optB88-vdW": [0.5, 2.8, 4.4], "RPBE": [-0.2, 2.2, 4.0], "range": [0.7, 0.6, 0.4], "range_without_RPBE": [0.5, 0.4, 0.3]}}, "backward": {"rev-vdW-DF2_zero_point_change_to_the_top_eV": -0.07, "rev-vdW-DF2_prefactor_over_the_top_at_300_°C_per_s": "1.1e+14", "log10_rate_constant_per_s": {"rev-vdW-DF2": [-23.9, -17.2, -12.4], "r²SCAN+rVV10": [-26.8, -19.6, -14.5], "optB88-vdW": [-23.2, -16.6, -12.0], "RPBE": [-22.1, -15.7, -11.2], "range": [4.7, 3.9, 3.3], "range_without_RPBE": [3.6, 3.0, 2.5]}}, "from_the_gas": {"about": "Of an ideal gas that is trapped at every collision, and then either leaves or takes this step, on 15 sites a nm².", "collisions_per_site_and_s_at_10_Pa": [14000.0, 13000.0, 12000.0], "log10_chance_per_collision": {"rev-vdW-DF2": [-8.8, -7.6, -6.7], "r²SCAN+rVV10": [-8.2, -7.1, -6.3], "optB88-vdW": [-8.1, -7.0, -6.2], "RPBE": [-15.0, -12.7, -11.1], "range": [6.9, 5.7, 4.9], "range_without_RPBE": [0.7, 0.6, 0.5]}}}, "in_rev-vdW-DF2": {"apart": {"CH3OH*": "O to 1 Zr", "CH3*": "C to 1 Si and 1 Zr; H to 1 Zr", "OH*": "O to 1 Si and 1 Zr"}, "along_the_path": {"before": {"eV_against_the_top_on_the_structures_mesh": -1.24, "parting_C1–O5_Å": 1.44, "bonded": "O to 1 Zr"}, "top": {"eV_against_the_top_on_the_structures_mesh": 0.0, "parting_C1–O5_Å": 2.1, "bonded": "O to 1 Si and 1 Zr"}, "after": {"eV_against_the_top_on_the_structures_mesh": -2.2, "parting_C1–O5_Å": 2.99, "bonded": "C to 1 Si; O to 1 Si and 1 Zr"}}, "at_the_top": {"bonds_to_the_slab_Å": {"O5–Si(s)": [1.87], "O5–Zr(s)": [2.47]}, "own_bonds_Å": {"C1–H2": 1.09, "C1–H3": 1.09, "C1–H4": 1.09, "O5–H6": 0.99}, "bader_charge_e": -0.52, "bader_charges_e": {"C1": 0.01, "H2": 0.06, "H3": 0.06, "H4": 0.05, "O5": -1.24, "H6": 0.53}, "work_function_eV": {"clean": 4.95, "with_it": 4.27}, "d_band_centre_of_the_bonded_atoms_when_clean_eV": 1.29, "moment_of_the_cell_μB": 0.51, "largest_move_of_a_slab_atom_Å": 0.12, "wavenumbers_cm-1": "411i 60 66 86 179 224 329 581 590 677 878 885 1363 1367 3023 3192 3200 3251", "structure_Å": "C1 0.00 0.00 2.72; H2 -0.45 -0.96 2.48; H3 1.08 0.05 2.81; H4 -0.61 0.74 3.24; O5 -0.13 0.86 0.81; H6 -0.23 1.81 1.05; Zr(s) 1.25 0.73 -1.23; Si(s) -1.44 0.32 -0.41"}}, "notes": ["No barrier was sought between the gas and its adsorbed state."], "run_times": ["a search for a fragment's poses with the learned potential PET-MAD (60 atoms): 188 s on 16 vCPUs (Intel Xeon).", "a search for a step's saddles with the learned potential PET-MAD (60 atoms): 581 s on 16 vCPUs (Intel Xeon).", "rev-vdW-DF2 search for a saddle and its ends in our DFT code, with the learned potential PET-MAD choosing the steps, 3 runs (60 atoms): 259 to 1,983 s each on 16 vCPUs (AMD EPYC, Intel Xeon).", "rev-vdW-DF2 relaxation of a slab in our DFT code (54 atoms): 18 s on 16 vCPUs (AMD EPYC).", "rev-vdW-DF2 single point on a slab in our DFT code, with a search for lower electronic states, 4 runs (54 to 60 atoms): 11 to 164 s each on 16 vCPUs (AMD EPYC).", "r²SCAN+rVV10 single point on a slab in our DFT code, with a search for lower electronic states, 3 runs (54 to 60 atoms): 105 to 433 s each on 16 vCPUs (Intel Xeon).", "optB88-vdW single point on a slab in our DFT code, with a search for lower electronic states, 3 runs (54 to 60 atoms): 50 to 113 s each on 16 vCPUs (AMD EPYC, Intel Xeon).", "RPBE single point on a slab in our DFT code, with a search for lower electronic states, 3 runs (54 to 60 atoms): 16 to 142 s each on 16 vCPUs (AMD EPYC, Intel Xeon).", "searches for saddles and their ends with a learned potential, and not DFT (60 atoms): 63 s on one shared H100.", "rev-vdW-DF2 force constants of an adsorbate by finite differences in our DFT code, 2 runs (60 atoms): 297 to 650 s each on 16 vCPUs (AMD EPYC, Intel Xeon)."]}